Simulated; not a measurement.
{"material": "amorphous SiO₂/largely crystalline HfO₂ with an oxide layer of 50% Sr and 50% Y", "family": "dipole layers between amorphous silica and largely crystalline hafnia", "design": {"dopant": "Sr", "codopant": "Y", "share": 50}, "added_cations_1e14_per_cm2": {"Sr": 3.63, "Y": 3.63}, "method": "Learned potentials made this structure. NEP89 quenched the two films, and PET-MAD relaxed them, and then, with every mass set to 25 u, melted the middle of the stack at 5000 K, held it at 3200 K for 4.5 ps, cooled it to 1400 K in 9 ps and then to 100 K, and relaxed it. r²SCAN at 500 eV (PAW, Γ point, dipole correction) then relaxed it for up to 12 steps, towards 0.12 eV/Å. Atoms tagged 0 stayed where the potentials put them, and those tagged 2 moved as one body. The undoped stacks' and crystalline oxides' values were calculated beforehand in the DFT code, with the same PAW files. A threshold shift is the vacuum step of a blank, which is the same stack with a layer of HfO₂, less this stack's.", "check_against_measurements": "This method missed its check: for six elements, differences between mean shifts were 0.32 V off, where 0.25 was allowed and predicting no change gives 0.44. That supports a large change's direction, and not its size. The other quantities are unchecked. Measured with Sr alone, in other stacks: the most negative of five caps of unknown dose (Kirsch et al., Applied Physics Letters, 2008), whose shifts were 0.25 to 0.6 V in size (Sivasubramani et al., VLSI Symposium 2007). Measured with Y alone, in other stacks: −0.14 V for 0.1 nm of its oxide, and −0.22 V for 0.7 nm (Zheng et al., IEEE Transactions on Electron Devices, 2022).", "limits": "There is no silicon channel, gate metal or fixed charge, and the layer was put at the interface by hand. The potentials have no explicit long-range electrostatics. PET-MAD's energies favour large dipoles more than r²SCAN's do, so it probably exaggerates differences between layers. The slab's free faces can set its gap. The melt's height is fixed by an assumed volume for each oxide, which the added thickness mostly repeats.", "note": "This is one small glass. Its step scatters from glass to glass by 0.6 to 1.2 V, depending on the layer, so only the mean of many is a prediction. A state's shares are as the DFT code divides it among the atoms, and another division would give other shares.", "zero_of_the_shifts": "The blank only adds HfO₂ to HfO₂, which should shift nothing, yet its vacuum step lies 0.26 ± 0.05 V from that of the stack with no layer, for an unknown cause. So the zero of these shifts is unsure by about that much, and those from the blank were mostly more negative than the measured ones.", "threshold_shift_of_all_cells_V": {"mean": -0.611, "standard_error": 0.078, "cells": 128, "mean_from_the_stack_with_no_layer": -0.346}, "r2SCAN": {"vacuum_step_hafnia_less_silica_eV": -1.786, "slab_gap_eV": 3.708, "highest_filled_state_shares": {"O": 0.94, "Si": 0.04, "Hf": 0.0, "Y": 0.01, "Sr": 0.01}, "lowest_empty_state_shares": {"O": 0.39, "Si": 0.0, "Hf": 0.61, "Y": 0.0, "Sr": 0.0}, "threshold_shift_V": 0.261, "largest_force_left_eV_per_angstrom": 0.072, "dopants": {"Sr": {"effective_coordination_number": 5.76, "oxygen_bond_angstrom": 2.571, "share_of_its_oxygens_on_Si": 0.57, "share_of_its_oxygens_on_Hf": 0.48}, "Y": {"effective_coordination_number": 5.14, "oxygen_bond_angstrom": 2.246, "share_of_its_oxygens_on_Si": 0.41, "share_of_its_oxygens_on_Hf": 0.53}}, "Si_O_Si_bridges": 41, "oxygens_on_one_Si": 14, "O_O_bonds": 0}, "structure_from_the_learned_potentials": {"cell_angstrom": [10.5, 10.5, 29.0], "elements": "O Si Si O O O Si O O O O Si O Si Si O Si Si O O O Si Si O O O O O O O O O Si O O O Si Si O O O Si O O O O Si O Si O Si O O O O Si O O Si Si O O Si Si O O Si O Si O O O Hf O O Hf O O Hf O O O Hf Hf Hf O O Hf O O Hf O O Hf O O O Hf O O O O O O Hf Hf O O O O O O O O O O O Hf Hf O O O O O O Hf Hf O O Hf O O Hf Hf Hf O O O O Hf O Hf Hf Hf Y O Y Sr Y Sr O O O O Y O O Sr O O Sr O", "tags": "110111100111101011111011101101111001010000000011000001100111110010010000122122112221122122111222111111122111211212221221112122122211222221111221111111111111111111", "positions_angstrom": [[1.692, 2.644, 9.582], [1.738, 8.008, 9.354], [0.545, 3.571, 8.828], [0.642, 2.581, 12.003], [10.102, 3.956, 10.112], [8.406, 2.855, 11.841], [4.804, 2.414, 11.688], [4.433, 6.752, 5.241], [5.133, 9.379, 5.737], [8.369, 9.388, 10.29], [4.844, 5.487, 9.484], [8.094, 7.852, 10.823], [5.539, 9.748, 15.026], [8.955, 9.348, 6.878], [1.685, 10.468, 16.518], [5.259, 4.156, 5.297], [0.253, 7.753, 11.93], [7.013, 9.023, 15.162], [0.77, 6.71, 13.014], [5.526, 10.047, 10.446], [7.1, 4.222, 9.97], [8.358, 6.497, 8.131], [2.502, 9.658, 11.605], [5.795, 3.648, 12.131], [3.299, 3.08, 11.745], [4.256, 7.725, 7.679], [8.604, 6.756, 9.711], [9.147, 7.791, 12.083], [6.817, 6.023, 8.055], [5.044, 1.291, 12.855], [1.07, 9.174, 12.282], [0.617, 9.092, 19.585], [5.818, 0.697, 9.418], [9.848, 2.943, 7.854], [9.446, 10.3, 8.092], [2.822, 10.477, 15.368], [4.066, 5.213, 5.675], [2.013, 2.273, 11.154], [5.896, 3.523, 7.708], [5.955, 1.586, 5.782], [10.474, 4.151, 5.564], [6.244, 3.152, 6.162], [1.408, 8.662, 7.915], [2.59, 8.597, 5.674], [10.284, 9.016, 5.952], [8.441, 7.936, 7.452], [7.303, 4.05, 11.573], [9.766, 1.204, 10.302], [6.064, 0.06, 6.396], [7.864, 3.404, 5.975], [1.165, 8.214, 6.382], [2.559, 4.74, 5.228], [1.379, 4.453, 7.731], [7.401, 1.102, 9.283], [2.446, 0.748, 11.409], [1.242, 4.994, 6.179], [0.971, 6.608, 6.21], [2.493, 6.582, 9.224], [9.8, 2.637, 11.068], [8.745, 0.233, 9.488], [3.643, 9.074, 12.589], [5.092, 2.017, 10.131], [9.262, 3.897, 6.639], [3.867, 6.323, 8.468], [2.671, 9.062, 10.119], [5.434, 0.229, 7.895], [4.122, 8.143, 6.08], [0.516, 7.62, 10.323], [6.134, 4.733, 8.769], [9.126, 5.378, 7.281], [7.634, 10.082, 6.238], [3.843, 5.244, 7.274], [3.643, 2.446, 18.371], [5.559, 7.745, 21.956], [5.558, 10.468, 21.762], [8.895, 1.186, 16.003], [9.058, 7.745, 21.954], [7.31, 5.259, 23.717], [10.384, 4.07, 17.174], [7.378, 5.333, 19.497], [9.061, 10.468, 21.763], [0.308, 2.818, 23.767], [9.058, 3.966, 23.344], [8.659, 3.77, 19.94], [7.765, 6.849, 17.811], [3.808, 5.259, 23.717], [9.056, 2.494, 21.954], [5.454, 9.204, 19.867], [3.808, 8.067, 23.769], [7.308, 2.817, 23.772], [9.336, 10.091, 19.622], [0.271, 1.028, 20.145], [8.448, 3.338, 18.013], [9.06, 9.215, 23.346], [0.309, 8.067, 23.769], [0.309, 0.01, 23.72], [8.783, 0.579, 17.928], [1.917, 5.038, 19.613], [7.306, 10.017, 19.807], [6.934, 8.031, 13.91], [9.057, 8.258, 18.532], [7.004, 8.315, 16.623], [2.111, 6.25, 17.963], [0.307, 5.26, 23.717], [2.059, 3.965, 23.344], [0.502, 7.501, 18.331], [3.742, 6.391, 20.198], [5.304, 10.46, 18.264], [7.308, 0.008, 23.72], [3.607, 1.306, 20.102], [6.815, 1.654, 16.358], [9.06, 5.219, 21.76], [1.941, 3.586, 17.877], [2.059, 10.468, 21.762], [5.559, 5.219, 21.761], [5.559, 2.494, 21.957], [7.59, 2.022, 20.192], [5.559, 3.966, 23.344], [7.308, 6.63, 22.244], [1.43, 8.872, 16.893], [0.061, 4.012, 19.447], [0.561, 6.536, 20.12], [2.059, 2.493, 21.954], [3.839, 6.547, 15.056], [3.809, 2.818, 23.77], [3.808, 1.379, 22.245], [5.217, 5.283, 19.503], [7.309, 8.067, 23.771], [2.058, 5.219, 21.761], [2.059, 9.215, 23.345], [3.659, 3.942, 19.728], [4.992, 5.395, 17.547], [0.308, 6.629, 22.243], [5.559, 9.215, 23.346], [0.307, 1.379, 22.244], [2.058, 7.745, 21.953], [3.808, 0.009, 23.72], [2.354, 0.75, 17.828], [4.185, 2.93, 16.3], [2.132, 10.414, 19.714], [6.048, 7.467, 19.054], [7.308, 1.379, 22.246], [3.808, 6.63, 22.243], [6.854, 1.192, 18.464], [2.986, 4.963, 16.238], [7.565, 5.659, 16.208], [5.782, 9.507, 12.428], [5.596, 6.231, 13.107], [4.654, 1.146, 15.068], [9.438, 5.432, 14.169], [3.505, 9.001, 19.551], [7.714, 5.252, 12.505], [9.748, 5.985, 17.604], [9.301, 3.116, 15.632], [6.56, 3.867, 16.761], [6.588, 7.701, 11.318], [0.34, 0.717, 16.09], [4.461, 8.024, 16.998], [8.188, 10.144, 14.95], [5.668, 2.897, 18.584], [2.174, 8.12, 14.39], [0.891, 4.872, 15.675]]}, "structure_after_r2SCAN": {"cell_angstrom": [10.5, 10.5, 29.0], "elements": "O Si Si O O O Si O O O O Si O Si Si O Si Si O O O Si Si O O O O O O O O O Si O O O Si Si O O O Si O O O O Si O Si O Si O O O O Si O O Si Si O O Si Si O O Si O Si O O O Hf O O Hf O O Hf O O O Hf Hf Hf O O Hf O O Hf O O Hf O O O Hf O O O O O O Hf Hf O O O O O O O O O O O Hf Hf O O O O O O Hf Hf O O Hf O O Hf Hf Hf O O O O Hf O Hf Hf Hf Y O Y Sr Y Sr O O O O Y O O Sr O O Sr O", "tags": "110111100111101011111011101101111001010000000011000001100111110010010000122122112221122122111222111111122111211212221221112122122211222221111221111111111111111111", "positions_angstrom": [[1.694, 2.649, 9.569], [1.767, 8.021, 9.337], [0.545, 3.571, 8.828], [0.656, 2.574, 11.999], [10.116, 3.97, 10.116], [8.409, 2.861, 11.825], [4.814, 2.481, 11.632], [4.433, 6.752, 5.241], [5.133, 9.379, 5.737], [8.39, 9.422, 10.313], [4.848, 5.487, 9.483], [8.125, 7.875, 10.815], [5.81, 9.984, 14.855], [8.955, 9.348, 6.878], [1.929, 10.678, 16.394], [5.259, 4.156, 5.297], [0.306, 7.822, 11.875], [7.256, 9.22, 15.023], [0.885, 6.789, 12.932], [5.518, 10.099, 10.431], [7.126, 4.239, 9.959], [8.358, 6.497, 8.131], [2.556, 9.7, 11.561], [5.802, 3.711, 12.103], [3.305, 3.13, 11.708], [4.256, 7.725, 7.679], [8.618, 6.767, 9.708], [9.201, 7.79, 12.062], [6.817, 6.023, 8.055], [5.09, 1.362, 12.784], [1.099, 9.254, 12.219], [0.792, 9.385, 19.505], [5.826, 0.736, 9.398], [9.848, 2.943, 7.854], [9.446, 10.3, 8.092], [3.154, 10.594, 15.347], [4.066, 5.213, 5.675], [2.026, 2.299, 11.138], [5.896, 3.523, 7.708], [5.955, 1.586, 5.782], [10.474, 4.151, 5.564], [6.244, 3.152, 6.162], [1.408, 8.662, 7.915], [2.59, 8.597, 5.674], [10.284, 9.016, 5.952], [8.441, 7.936, 7.452], [7.325, 4.076, 11.563], [9.777, 1.218, 10.294], [6.064, 0.06, 6.396], [7.864, 3.404, 5.975], [1.165, 8.214, 6.382], [2.559, 4.74, 5.228], [1.379, 4.453, 7.731], [7.412, 1.122, 9.265], [2.506, 0.786, 11.357], [1.242, 4.994, 6.179], [0.971, 6.608, 6.21], [2.499, 6.582, 9.232], [9.813, 2.646, 11.063], [8.753, 0.251, 9.481], [3.685, 9.124, 12.559], [5.108, 2.076, 10.081], [9.262, 3.897, 6.639], [3.867, 6.323, 8.468], [2.715, 9.066, 10.094], [5.434, 0.229, 7.895], [4.122, 8.143, 6.08], [0.515, 7.68, 10.274], [6.134, 4.733, 8.769], [9.126, 5.378, 7.281], [7.634, 10.082, 6.238], [3.843, 5.244, 7.274], [3.86, 2.726, 18.241], [5.74, 8.058, 21.813], [5.739, 10.781, 21.62], [9.176, 1.381, 15.817], [9.24, 8.058, 21.812], [7.492, 5.572, 23.574], [10.565, 4.366, 17.073], [7.552, 5.743, 19.46], [9.242, 10.781, 21.62], [0.489, 3.131, 23.624], [9.24, 4.279, 23.201], [8.832, 4.134, 19.814], [7.957, 7.158, 17.713], [3.989, 5.572, 23.575], [9.238, 2.807, 21.812], [5.635, 9.587, 19.687], [3.989, 8.38, 23.627], [7.49, 3.13, 23.63], [9.53, 10.422, 19.482], [0.456, 1.347, 20.001], [8.556, 3.764, 17.897], [9.241, 9.528, 23.203], [0.491, 8.38, 23.626], [0.491, 0.323, 23.577], [9.064, 0.954, 17.771], [2.11, 5.313, 19.487], [7.491, 10.391, 19.603], [7.105, 8.149, 13.848], [9.241, 8.594, 18.402], [7.212, 8.607, 16.52], [2.268, 6.51, 17.852], [0.489, 5.573, 23.575], [2.241, 4.278, 23.201], [0.676, 7.785, 18.246], [3.908, 6.707, 20.056], [5.478, 10.903, 18.086], [7.49, 0.321, 23.577], [3.778, 1.608, 19.969], [7.08, 1.951, 16.172], [9.242, 5.532, 21.617], [2.134, 3.849, 17.751], [2.241, 10.781, 21.62], [5.741, 5.532, 21.619], [5.741, 2.807, 21.814], [7.771, 2.381, 20.049], [5.741, 4.279, 23.202], [7.49, 6.943, 22.101], [1.631, 9.109, 16.828], [0.239, 4.299, 19.317], [0.737, 6.811, 20.004], [2.241, 2.806, 21.812], [3.979, 6.797, 14.94], [3.99, 3.131, 23.628], [3.99, 1.692, 22.103], [5.399, 5.643, 19.361], [7.491, 8.38, 23.629], [2.239, 5.532, 21.618], [2.24, 9.528, 23.202], [3.875, 4.249, 19.573], [5.177, 5.717, 17.403], [0.489, 6.942, 22.1], [5.741, 9.528, 23.203], [0.489, 1.692, 22.102], [2.24, 8.058, 21.81], [3.99, 0.322, 23.578], [2.49, 1.048, 17.69], [4.388, 3.217, 16.154], [2.302, 10.707, 19.574], [6.199, 7.835, 18.902], [7.489, 1.692, 22.103], [3.99, 6.943, 22.101], [7.096, 1.568, 18.283], [3.147, 5.218, 16.13], [7.754, 5.959, 16.093], [5.823, 9.595, 12.406], [5.659, 6.356, 13.055], [4.912, 1.368, 15.014], [9.5, 5.715, 14.099], [3.707, 9.34, 19.344], [7.744, 5.265, 12.516], [9.911, 6.303, 17.516], [9.595, 3.319, 15.568], [6.699, 4.182, 16.555], [6.615, 7.74, 11.297], [0.6, 0.847, 15.806], [4.65, 8.334, 16.808], [8.457, 10.304, 14.803], [5.869, 3.229, 18.404], [2.194, 8.236, 14.35], [1.038, 5.241, 15.603]]}, "run_times": ["melt and quench of 2 cells with the learned potential PET-MAD, 64 runs (162 atoms): 1,998 to 7,492 s each on 4 vCPUs (AMD EPYC, Intel Xeon).", "r²SCAN relaxation, 128 runs (162 atoms): 122 to 1,138 s each on 16 vCPUs (AMD EPYC, Intel Xeon).", "HSE06 single point, 4 runs (162 atoms): 464 to 1,174 s each on 16 vCPUs (AMD EPYC, Intel Xeon)."]}